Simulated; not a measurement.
{"title": "Ti dissolved in Ni₂Si", "series": ["Guests in Ni₂Si, between the sites", "Guests in Ni₂Si, on the Ni site", "Guests in Ni₂Si, on the Si site", "Ti in silicides, between the sites", "Ti in silicides, on a metal's site", "Ti in silicides, on a non-metal's site"], "method": "Plane-wave PAW DFT in our DFT code, in a neutral periodic cell of the ideal crystal, of fixed size, at 0 K, with no zero-point energy or spin–orbit coupling. The learned potential PET-OMat-S 1.0 proposed starting structures, and gives none of the values. r²SCAN relaxed them with quicker settings: a 2×2×2 k-mesh, a smearing of 0.2 eV, coarser grids, larger cores for a host's late metals, and plane waves that fade out around 390 eV. r²SCAN's energies are single points at those structures, on a 7×7×6 mesh (interpolated from a coarser one) with that cutoff at 510 eV and a search for lower electronic and magnetic states, and are extrapolated from a smearing of 0.1 eV to none. PBEsol, RPBE and optB86b-vdW gave single points on the coarse mesh, with spin only where r²SCAN has moments and with those structures stretched to each one's own lattice, and take r²SCAN's correction for the mesh.", "definitions": "A solution energy is that of putting one guest atom in the crystal, and is positive where that costs energy. The guest comes from hexagonal close-packed Ti. A removed host atom goes to a reservoir at either of two limits. Each is where the host meets that pure element (face-centred cubic Ni; diamond-cubic Si) or, if that comes first, where the other element's vacancies cost nothing. Each method has its own limits, which are named as in r²SCAN. These are outer bounds, which ignore antisites, the host's other compounds and any that the guest would form. A relaxation volume is by how much the defect would swell the crystal at a fixed shape (which the bulk modulus also assumes), from the cell's pressure. The strain energy is roughly what that swelling would take off the solution energy, and hasn't been taken off. A route's highest saddle includes the making of any vacancy, and so is its activation energy in equilibrium, along its easiest direction. Routes and sites that aren't listed aren't compared, and may be lower.", "known_errors": "These solution energies haven't been checked against measurements. Interstitials' barriers in compounds haven't been checked against measurements. In compounds, activation energies were on average 51% off the measured ones, and 9 of 10 were too high. That misses our mark for the values. In tests, a final mesh 1.6 times as dense moved 9 solution energies by 0.03 eV on average (0.9% of their size, and 0.06 eV at most). Cells of twice the size moved 15 solution energies by 0.05 eV on average (1.4% of their size, and 0.19 eV at most). VASP in our DFT code's place moved 9 solution energies by 0.01 eV on average (0.3% of their size, and 0.03 eV at most).", "doubts": ["Some of these results are doubtful; see the notes after them."], "host": {"name": "Ni₂Si", "structure": "Co₂Si type", "space_group": "Pnma (62)", "r²SCAN lattice constants, Å": [4.93, 3.698, 7.01], "r²SCAN bulk modulus, GPa": 219, "supercell": "96 sites, at least 10.19 Å from their images", "formation energy, eV per atom": {"r²SCAN": -0.53, "PBEsol": -0.62, "RPBE": -0.51, "optB86b-vdW": -0.54}, "r²SCAN mean Bader charges, e": {"Ni": -0.28, "Si": 0.56}, "r²SCAN chemical potentials, in eV from the pure elements'": {"Ni-rich": {"Ni": 0.0, "Si": -1.58}, "Si-rich": {"Ni": -0.79, "Si": 0.0}}}, "sites": {"on the Ni site": {"solution energy, eV": {"against pure Ni": {"r²SCAN": 0.25, "PBEsol": 0.35, "RPBE": 0.19, "optB86b-vdW": 0.2}, "Ni-rich": {"r²SCAN": 0.25, "PBEsol": 0.35, "RPBE": 0.19, "optB86b-vdW": 0.2}, "Si-rich": {"r²SCAN": -0.54, "PBEsol": -0.58, "RPBE": -0.58, "optB86b-vdW": -0.6}}, "agreement": "r²SCAN, PBEsol, RPBE and optB86b-vdW put its value against pure Ni from 0.19 to 0.35 eV, a spread of 64% of r²SCAN's value.", "in r²SCAN": {"guest's nearest atoms' distances, Å": {"Si": [2.52, 2.52, 2.59, 2.62, 2.62], "Ni": [2.55, 2.56, 2.56, 2.56, 2.63, 2.68, 2.68, 2.75]}, "guest's Bader charge, e": 1.39, "guest's Bader volume, Å³": 8.9, "guest's moment, μB": 0.0, "relaxation volume, Å³": 7.9, "those distances in the perfect crystal, Å": {"Si": [2.32, 2.32, 2.39, 2.55, 2.55], "Ni": [2.54, 2.54, 2.54, 2.54, 2.56, 2.61, 2.69, 2.69]}, "guest's distance from the site, Å": 0.04, "largest move of a host atom, Å": 0.24, "strain energy of the fixed cell, eV": 0.04, "atoms around the guest (x y z from it, Å)": "Si -1.51 1.91 -0.65; Si -1.51 -1.91 -0.65; Ni 2.48 0.00 0.60; Ni 0.65 0.00 2.47; Ni 1.47 1.82 -1.03; Ni 1.47 -1.82 -1.03; Si 0.96 0.00 -2.41; Si 1.25 1.90 1.30; Si 1.25 -1.90 1.30; Ni -2.55 0.00 0.61; Ni -1.08 1.85 1.62; Ni -1.08 -1.85 1.62; Ni -2.03 0.00 -1.85; Si -1.64 0.00 2.85; Ni -0.47 1.78 -2.76; Ni -0.47 -1.79 -2.76", "each Wyckoff site's energy over the lowest, with the quicker settings, eV": [["4c", 0.0], ["4c", 0.55]]}}, "on the Si site": {"solution energy, eV": {"against pure Si": {"r²SCAN": 0.51, "PBEsol": 0.7, "RPBE": 0.52, "optB86b-vdW": 0.45}, "Ni-rich": {"r²SCAN": -1.07, "PBEsol": -1.18, "RPBE": -1.03, "optB86b-vdW": -1.16}, "Si-rich": {"r²SCAN": 0.51, "PBEsol": 0.7, "RPBE": 0.52, "optB86b-vdW": 0.45}}, "agreement": "r²SCAN, PBEsol, RPBE and optB86b-vdW put its value against pure Si from 0.45 to 0.70 eV, a spread of 49% of r²SCAN's value.", "in r²SCAN": {"guest's nearest atoms' distances, Å": {"Ni": [2.38, 2.38, 2.39, 2.39, 2.43, 2.43, 2.48, 2.55, 2.67, 2.67], "Si": [2.96, 3.0, 3.0]}, "guest's Bader charge, e": 1.42, "guest's Bader volume, Å³": 8.7, "guest's moment, μB": 0.0, "relaxation volume, Å³": 4.2, "those distances in the perfect crystal, Å": {"Ni": [2.29, 2.29, 2.29, 2.3, 2.32, 2.32, 2.39, 2.55, 2.55, 2.68]}, "guest's distance from the site, Å": 0.17, "largest move of a host atom, Å": 0.16, "strain energy of the fixed cell, eV": 0.01, "atoms around the guest (x y z from it, Å)": "Ni 0.75 1.92 1.18; Ni 0.76 -1.92 1.18; Ni -1.13 1.95 -0.79; Ni -1.13 -1.95 -0.79; Ni -0.71 0.00 2.32; Ni 0.00 0.00 -2.43; Ni 2.46 0.00 0.29; Ni -2.53 0.00 0.32; Ni 1.34 1.89 -1.33; Ni 1.34 -1.89 -1.33; Si -2.24 0.00 -1.94; Si -1.85 -1.84 1.49; Si -1.85 1.84 1.49; Si 2.49 0.00 -1.98; Ni 1.77 0.00 2.74"}}, "added, as an interstitial": {"solution energy, eV": {"r²SCAN": 2.88, "PBEsol": 3.07, "RPBE": 2.49, "optB86b-vdW": 2.67}, "agreement": "r²SCAN, PBEsol, RPBE and optB86b-vdW put it from 2.49 to 3.07 eV, a spread of 20% of r²SCAN's value.", "in r²SCAN": {"form": "The guest is on a site of Ni, 0.16 Å from its centre. Empty or shared site: Ni (3.3 Å from the guest). An atom of Ni (2.6 Å from the guest) lies off the sites, 2.07 Å from an atom of Si. An atom of Ni (3.9 Å from the guest) lies off the sites, 2.05 Å from an atom of Si.", "guest's nearest atoms' distances, Å": {"Si": [2.52, 2.56, 2.63, 2.64, 2.68], "Ni": [2.59, 2.6, 2.61, 2.62, 2.63, 2.69, 2.7, 2.72, 2.82, 3.1]}, "guest's Bader charge, e": 1.44, "guest's Bader volume, Å³": 9.0, "guest's moment, μB": 0.0, "relaxation volume, Å³": 24.8, "atoms around the guest (x y z from it, Å)": "Si 1.58 1.91 0.45; Si 1.55 -1.94 0.64; Ni 0.46 -0.79 2.42; Ni -2.50 -0.02 -0.71; Ni -1.57 -1.83 0.98; Ni -0.66 -0.06 -2.54; Si -1.28 1.84 -1.38; Ni -1.60 1.88 0.90; Si -1.26 -1.91 -1.32; Si -1.36 0.18 2.30; Ni 2.55 -0.05 -0.85; Ni 1.04 -1.85 -1.67; Ni 1.04 1.78 -1.77; Ni 2.32 0.12 1.60; Ni 0.45 1.74 2.52; Si 1.56 -0.04 -3.03", "strain energy of the fixed cell, eV": 0.41}}}, "compared": {"Ni-rich": {"lowest of these sites": {"r²SCAN": "Si site", "PBEsol": "Si site", "RPBE": "Si site", "optB86b-vdW": "Si site"}, "each route's highest saddle over the guest on its lowest site, eV": {"as an interstitial": {"r²SCAN": 5.41, "PBEsol": 5.57, "RPBE": 4.86, "optB86b-vdW": 5.16}, "by Ni vacancies": {"r²SCAN": 3.9, "PBEsol": 4.26, "RPBE": 3.63, "optB86b-vdW": 3.93}}, "lowest of these routes": {"r²SCAN": "by Ni vacancies", "PBEsol": "by Ni vacancies", "RPBE": "by Ni vacancies", "optB86b-vdW": "by Ni vacancies"}}, "Si-rich": {"lowest of these sites": {"r²SCAN": "Ni site", "PBEsol": "Ni site", "RPBE": "Ni site", "optB86b-vdW": "Ni site"}, "each route's highest saddle over the guest on its lowest site, eV": {"as an interstitial": {"r²SCAN": 4.87, "PBEsol": 4.98, "RPBE": 4.42, "optB86b-vdW": 4.6}, "by Ni vacancies": {"r²SCAN": 1.79, "PBEsol": 1.79, "RPBE": 1.65, "optB86b-vdW": 1.76}}, "lowest of these routes": {"r²SCAN": "by Ni vacancies", "PBEsol": "by Ni vacancies", "RPBE": "by Ni vacancies", "optB86b-vdW": "by Ni vacancies"}}}, "notes_on_the_results": {"doubts": ["The route as an interstitial has doubts, which its own record lists."]}, "run_times": ["r²SCAN relaxation of the perfect supercell, in our DFT code (96 atoms): 31 s on 16 vCPUs (AMD EPYC).", "r²SCAN single points at the full cutoff, on the fine mesh with a search for lower electronic states, and on the coarse mesh, in our DFT code, 8 runs (96 to 97 atoms): 29 to 50 s each on one H100.", "single points in PBEsol, RPBE, optB86b-vdW, in our DFT code, 4 runs (96 to 97 atoms): 12 to 25 s each on one H100.", "relaxations of a reference crystal or molecule in each functional, in our DFT code, 8 runs (1 to 12 atoms): 6 to 52 s each on 8 vCPUs (AMD EPYC).", "a search for single sites' forms with the learned potential PET-OMat-S 1.0, which only proposes structures, 2 runs (96 atoms): 50 to 145 s each on 4 vCPUs (AMD EPYC, Intel Xeon).", "r²SCAN relaxations of one site, in our DFT code, 2 runs (96 atoms): 97 to 218 s each on 8 vCPUs (AMD EPYC 9755).", "a search for forms and paths with the learned potential PET-OMat-S 1.0, which only proposes structures (97 atoms): 2,009 s on 8 vCPUs (AMD EPYC).", "a stretch of the search for the lowest path, which is many r²SCAN relaxations and elastic bands, in our DFT code (97 atoms): 704 s on one H100."]}